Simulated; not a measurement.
{"formula": "KScSnF6", "space_group": "P3", "property": "Mössbauer parameters", "of": {"nucleus": "119Sn"}, "method": {"name": "r²SCAN", "program": "dft", "known_error": "In our tests its isomer shifts missed 27 measured ones by 0.12 mm/s on average, and its splittings were typically a quarter off, and too large for tin(II)."}, "notes": ["The parameters are for atoms at rest. Velocities are for the γ ray of 23.87 keV. The splitting has the sign of eQVzz, for the excited level's tabulated quadrupole moment Q of −132 mb (Stone, IAEA, INDC(NDS)-0833, 2021).", "The isomer shift is against CaSnO₃ or SnO₂, from the density at the nucleus by a straight line that is fitted to the measured shifts of 27 sites. How well it ranks similar crystals hasn't been tested.", "Spin–orbit coupling is left out, which can move the gradients at and beside Sn. In our tests it moved some heavy elements' by next to nothing, and Bi's in Bi₂Se₃ by over half.", "The remaining notes are on the crystal's structure and ground state.", "The gap of a halide in r²SCAN is typically 25 to 35% too narrow, by our tests."], "structure": {"cell": {"a": 5.938, "c": 4.707}, "sites": [["K", "1a", 0, 0, 0], ["Sc", "1b", "1/3", "2/3", 0.3819], ["Sn", "1c", "2/3", "1/3", 0.4774], ["F", "3d", 0.1064, 0.7601, 0.5955], ["F", "3d", 0.4526, 0.0156, 0.1655]], "relaxed_in": "r²SCAN", "starting_structure": "a calculated one from the Alexandria database"}, "values": {"sites": {"Sn": {"isomer_shift_mm_per_s": 4.03, "quadrupole_splitting_mm_per_s": 1.07, "Vzz_1e21_V_per_m2": -12.9, "asymmetry": 0, "Vzz_axis": "along c"}}}, "ground_state": {"method": "r²SCAN", "program": "dft", "energy_above_hull_meV_per_atom": 76, "magnetic_order": "none"}, "notes_on_the_results": {"notes": ["By Löwdin's projections, Sn's valence shell holds 1.82 s and 0.99 p electrons, of which the p orbital along the axis of Vzz holds 0.40 electrons, and the two across it 0.29 each on average. These counts move charge from anions to cations, so they compare only between sites with like neighbours, and to about 0.03 electron. In our tests an imbalance of under 0.2 electron followed the gradient poorly. In a few test crystals an s electron was worth about +3.6 mm/s of shift, and a p electron −0.4."]}, "run_times": {"this_property": ["r²SCAN single point with electric field gradients (9 atoms, 324 k-points): 21 s on 4 vCPUs (Intel Xeon).", "r²SCAN single point (9 atoms, 324 k-points): 26 s on 4 vCPUs (Intel Xeon).", "Together these used 3.1 vCPU-minutes."]}}